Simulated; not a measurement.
{"formula": "RbNaPaS3", "space_group": "P2_1/m", "property": "effective masses", "method": {"name": "r²SCAN+rVV10 without spin–orbit coupling or phonons, as the bare bands' conductivity masses, averaged over each edge's carriers at 300 K", "program": "The DFT code and BoltzTraP2 26.3.1"}, "notes": ["A carrier's mass is the harmonic mean over directions.", "The distance to the next band is the least at one k-point, among the states within 0.1 eV of the edge.", "A density-of-states mass is that of one band with both spins which would hold as many carriers.", "The moments are held in their order, which a real crystal may have lost at 300 K. Another order, even of nearly the same energy, can halve or double a heavy mass.", "Values are capped at 50 mₑ. A heavier mass is only rough, and the interpolation's noise can make it far too light.", "In reality an actinide's 5f bands are much changed by spin–orbit coupling and by correlation, which are left out, so the figures for any edge that is made of them are only a rough guide.", "Coordinates of k are in the reciprocal axes of the conventional cell.", "The remaining notes are on the crystal's structure and ground state.", "Few compounds of Pa have been made, so a missing competing phase is likelier than usual.", "A partly filled 5f shell has several states in r²SCAN, and a calculation can end in one that is up to 0.1 eV per atom above the lowest, with another gap and another ranking of the magnetic orders.", "r²SCAN puts the filled 5f levels of protactinium too high and the empty ones too low, so the real gap may be much wider than r²SCAN's.", "With spin–orbit coupling a gap in r²SCAN+rVV10 is usually too narrow, so it needn't be nearer the real one than the gap without.", "r²SCAN+rVV10 can choose the wrong magnetic order, or give one to a crystal that really has none."], "caution": "Some of these results are doubtful; see the notes after them.", "values": {"electron_mass_mₑ": 13, "electron_masses_by_direction_mₑ": {"along b": 8.7, "at 2° from [10−1]": 14, "at 11° from [101]": 20}, "electron_density_of_states_mass_mₑ": 9.7, "effective_density_of_conduction_states_at_300_K_per_cm3": 7.6e+20, "conduction_bottom_at": "near k = (0.5, 0.43, −0.5)", "distance_to_the_next_conduction_band_of_its_spin_eV": 0.0, "distance_to_the_conduction_bottom_of_the_other_spin_eV": 0.26, "hole_mass_mₑ": 17, "hole_masses_by_direction_mₑ": {"along b": 6.0, "at 4° from c": "over 50", "at 4° from the normal to the bc plane": "over 50"}, "hole_density_of_states_mass_mₑ": 13, "effective_density_of_valence_states_at_300_K_per_cm3": 1.1e+21, "valence_top_at": "near k = (0.5, 0.41, −0.23)", "distance_to_the_next_valence_band_of_its_spin_eV": 0.0, "distance_to_the_valence_top_of_the_other_spin_eV": 2.02}, "structure": {"cell": {"a": 7.892, "b": 4.156, "c": 9.823, "beta": 92.99}, "sites": [["Rb", "2e", 0.0746, 0.25, 0.1667], ["Na", "2e", 0.757, 0.25, 0.5021], ["Pa", "2e", 0.4185, 0.25, 0.8121], ["S", "2e", 0.1356, 0.25, 0.6639], ["S", "2e", 0.4403, 0.25, 0.3247], ["S", "2e", 0.6899, 0.25, 0.017]], "relaxed_in": "r²SCAN+rVV10", "starting_structure": "a calculated one from the Alexandria database"}, "ground_state": {"method": "r²SCAN+rVV10", "program": "dft", "energy_above_hull_meV_per_atom": 59, "magnetic_order": "ferromagnetic", "kind_of_order_is_decided_in_this_method": false}, "notes_on_the_results": {"notes": ["Spin–orbit coupling, which is left out, takes much of r²SCAN+rVV10's gap, so the real masses may be far from these, and even several times lighter.", "The valence band comes within 0.02 eV of its top at a point near k = (0.5, 0.43, −0.5) too.", "Holes, whose edge lies at a point near k = (0.5, 0.41, −0.23): 5.96 mₑ along b, 140 at 4° from c and 260 at 4° from the normal to the bc plane, with a harmonic mean of 16.8. Their band comes within 0.02 eV of that edge at a point near k = (0.5, 0.43, −0.5), where the gap counts as direct. Their density-of-states mass, that of one band with both spins which would hold as many carriers as all their valleys do, is 12.6 mₑ. At the edge's own wavevector, the next band of its spin lies 0.07 eV lower. Among the states within 0.1 eV of the edge, that vertical distance falls to zero. The other spin's edge lies about 2.02 eV lower.", "HSE06 puts the conduction bottom at Γ, so the electrons' masses may differ from these.", "HSE06 puts the valence top near k = (0.5, 0.39, −0.5), so the holes' masses may differ from these.", "The gap of these bands, 0.56 eV, is well under HSE06's, 1.90, so their edges may be other states than the real ones, or have other shapes.", "A check of the slopes at some points suggests that the interpolation makes the electrons about 8% too heavy.", "A check of the slopes at some points suggests that the interpolation makes the holes about 9% too light.", "The remaining notes are on the crystal's structure and ground state.", "The crystal's relaxation moved far from the starting structure.", "The ground state's moments on protactinium are the spins alone, without the orbital moments that spin–orbit coupling brings. The real moments on protactinium, and their order, may be quite different, or they may vanish.", "The magnetic order is undecided, since the lowest states are too close to rank with confidence.", "The gap depends on the order: in r²SCAN+rVV10 and on the same k-points, another state, with opposed spins and no net moment, has a gap that is 0.07 eV wider.", "The magnetic order is in doubt, since the runs that ranked the orders may have filled the orbitals differently."], "on_the_method": {"known_error": "We have no test on magnets or on bands as narrow as its electrons' and holes', whose masses depend strongly on the functional, and whose real carriers often hop as small polarons."}}, "run_times": {"this_property": ["r²SCAN+rVV10 single point with band energies, 6 runs (12 atoms, 120 k-points, spin-polarised): from 34 s (bands at 2 k-points) to 68 s (bands at 288 k-points) on 16 vCPUs (Intel Xeon), summing to 5.3 min.", "BoltzTraP2, band interpolation and Boltzmann transport (12 atoms, 10 bands, 615 irreducible k-points): 8 s on 4 vCPUs (Intel Xeon).", "Together these used 86 vCPU-minutes."]}}